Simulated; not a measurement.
{"formula": "ZnGa2Te4", "space_group": "I-4", "property": "point defect", "of": {"defect": "Cr on Zn's site"}, "method": {"name": "r²SCAN+rVV10 supercell at one k-point, searched from several starting structures in PBEsol, corrected for its size, and set against HSE06's band edges", "program": "VASP 6.6.1, with our DFT code for the band edges and the permittivity, and pydefect 0.10.1 for the correction", "known_error": "Twenty-nine levels of Ti to Cu, nearly all in tetrahedral semiconductors, were 0.2 eV from measured ones on average, but both in gaps of over 3.5 eV were 0.8 too high; formation energies were 0.5 eV off for Schottky and Frenkel pairs, nearly all in halides, and a like calculation of neutral oxygen vacancies was 0.8 eV off."}, "notes": ["Charges from +4 to −2 were calculated, in a supercell of 56 atoms whose images lie 11.9 Å apart. There, at one mean-value k-point, away from Γ, VASP relaxed 39 defect structures with PBEsol, and then, with r²SCAN+rVV10, the best at each charge that the defect held. A relaxation stops, often at its first step in the second functional, once it is predicted to gain under 4 meV more in the first or 8 meV in the second, and that gain is counted. One that runs out of steps may have up to 50 meV left. The size correction (after Kumagai and Oba) uses a static permittivity of 11.4 to 11.9 by axis.", "The remaining notes are on the crystal's structure and ground state.", "The gap in r²SCAN+rVV10 is typically 20 to 30% too narrow, by our tests.", "With spin–orbit coupling a gap in r²SCAN+rVV10 is usually too narrow, so it needn't be nearer the real one than the gap without."], "caution": "Some of these results are doubtful; see the notes after them.", "structure": {"cell": {"a": 5.971, "c": 11.811}, "sites": [["Zn", "2a", 0, 0, 0], ["Ga", "2b", 0, 0, 0.5], ["Ga", "2c", 0, 0.5, 0.25], ["Te", "8g", 0.2327, 0.2645, 0.6335]], "relaxed_in": "r²SCAN+rVV10", "starting_structure": "a calculated one from the Materials Project"}, "values": {"host_band_gap_eV": 1.8, "stable_charges": [1, 0, -1], "further_charges_may_be_stable": true, "transition_levels": [{"charges": "+1/0", "above_valence_band_eV": 0.34, "below_conduction_band_eV": 1.47}, {"charges": "0/-1", "above_valence_band_eV": 0.98, "below_conduction_band_eV": 0.83}], "formation_energy_with_fermi_level_at_valence_band_top_eV": {"+3": 1.35, "+2": 0.66, "+1": 0.53, "0": 0.86, "-1": 1.84, "-2": 4.23}, "formation_energy_with_fermi_level_in_mid_gap_eV": 0.86, "growth_for_these_energies": {"favours_the_defect": "most", "chemical_potentials_from_elements_at_0_K_eV": {"Cr": -0.75, "Zn": -0.94}, "in_equilibrium_with": ["solid GaTe from the Materials Project", "solid GaCrTe₃ (structure by analogy)"]}, "unpaired_electrons": {"+1": 3, "0": 4, "-1": 5}, "capture_of_a_carrier": {"charge_before": -1, "captures": "hole", "zero_phonon_line_eV": 0.98, "relaxation_energy_eV": 0.1, "mean_phonon_energy_meV": null, "huang_rhys_factor": null, "classical_barrier_to_nonradiative_capture_eV": null, "emission_peak_if_radiative_eV": 0.87, "emission_width_at_300_K_eV": 0.17}}, "ground_state": {"method": "r²SCAN+rVV10", "program": "our DFT code", "energy_above_hull_meV_per_atom": 0, "magnetic_order": "none"}, "notes_on_the_results": {"notes": ["Aligned by the mean electrostatic potential, HSE06's valence-band top lies 0.21 eV below r²SCAN+rVV10's, and its conduction-band bottom 0.22 eV above r²SCAN+rVV10's, whose gap is 1.37 eV with the supercell's settings. These values leave out spin–orbit coupling, which narrows the ground state's gap by 0.27 eV. Unless it is said below, a deep level stays put while those edges move, so its depth changes by that edge's shift.", "At a charge of +1, with three unpaired electrons and 81% of the atoms' spin on one Cr, it has 4 Te at 2.66 Å, where Zn had 4 Te at 2.65 Å. At a charge of 0, with four unpaired electrons and 89% of the atoms' spin on one Cr, it has 4 Te at 2.70 Å, where Zn had 4 Te at 2.65 Å. At a charge of −1, with five unpaired electrons and 90% of the atoms' spin on one Cr, it has 4 Te at 2.71 Å, where Zn had 4 Te at 2.65 Å.", "At a charge of −1 the defect can capture a hole from the valence-band top, which frees 0.98 eV. The atoms then move, by 3.0 amu^½ Å in mass-weighted distance, and give 0.10 eV to phonons, so the emission peaks at 0.87 eV. Of that relaxation, 0.03 eV is the correction for the cell's size, mostly for the ions' polarisation beyond it. The motion and its forces are only those within the cell. They relax too little within the cell for the phonons' energy to be told from noise, but by a classical estimate the band is 0.17 eV wide at half its height at 300 K. As it came, that energy is 18 meV, for a Huang–Rhys factor of 5.8, which is only for information. The two states' parabolas cross 1.8 eV up, which is the classical barrier to capture without light. Any error in HSE06's gap passes into these energies. This isn't the light of a transition within Cr's own d or f shells, which wasn't calculated. With so little relaxation the barrier can't be told from noise either. In our tests in GaN, this method's emission peaks were 0.15 to 0.9 eV too low.", "Where Cr has a partly filled d or f shell, its levels are less sure, since r²SCAN misplaces such a shell. At a charge of +3 a state with three unpaired electrons lay lowest in PBEsol, but had some of its charge in a band. So the one that was kept, with one unpaired electron, may be an excited state, and that charge more stable than it seems.", "With the Fermi level at the valence-band top, the formation energy is 3.23 eV at a charge of +4. By these runs that charge is never stable, and in a larger cell the defect may not keep it.", "At a charge of +3 and −2, where it isn't stable, the last carriers may be the band's own, which only so small a cell holds near the defect. Only the nearest neighbours are listed, so longer bonds may be left out."]}, "run_times": {"this_property": ["Our DFT code, r²SCAN single point, 2 runs (7 atoms): 6 s (4×4×4 k-mesh) and 13 s (200 k-points) on 4 vCPUs.", "Our DFT code, r²SCAN single point with band energies, 2 runs (7 atoms, 4×4×4 k-mesh): 8 s (bands at 27 k-points) and 18 s (bands at 62 k-points) on 4 vCPUs.", "Our DFT code, HSE06 single point with band energies (7 atoms, 75 k-points, bands at 4 k-points): 1.8 min on 16 vCPUs (AMD EPYC).", "Our DFT code, r²SCAN single point with band energies (7 atoms, 5×5×5 k-mesh, bands at 4 k-points): 9 s on 4 vCPUs (AMD EPYC).", "Our DFT code, r²SCAN DFPT Γ-point phonons, permittivity and Born charges with their ground state (7 atoms, 75 k-points, 7×7×7 k-mesh for the density and further k-points of its own for the field's response): 65 s on 16 vCPUs (AMD EPYC).", "pydefect, finite-size charge corrections, 41 runs: 1 to 3 s each on 4 vCPUs, summing to 88 s.", "Its runs, timed or not, include those on the perfect crystal, and any on an element, but not those behind its hull of competing phases."]}}